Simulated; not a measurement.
{"formula": "HoFeO3", "space_group": "Pnma", "property": "effective masses", "method": {"name": "r²SCAN+U without spin–orbit coupling or phonons, as the bare bands' conductivity masses, averaged over each edge's carriers at 300 K", "program": "Our DFT code and BoltzTraP2 26.3.1"}, "notes": ["A carrier's mass is the harmonic mean over directions.", "The distance to the next band is the least at one k-point, among the states within 0.1 eV of the edge.", "Real 4f levels, which are left out, can lie within the gap, and then take the place of a band edge.", "The moments are held in their order, which a real crystal may have lost at 300 K. Another order, even of nearly the same energy, can halve or double a heavy mass.", "These masses can depend strongly on the U, and with the same U two codes differed by a quarter in one of our tests. Real carriers in such a crystal may hop as small polarons, which are left out.", "Coordinates of k are in the reciprocal axes of the conventional cell.", "The remaining notes are on the crystal's structure and ground state.", "Ho is calculated as trivalent, with its 4f electrons held in the core, so their moment and levels are left out. Its PAW file is pslibrary's, regenerated with an added f projector that was set by agreement with VASP.", "In our tests on oxides, the gap in r²SCAN with a U missed measured ones by 0.5 eV on average, and was about as often too wide as too narrow.", "r²SCAN+U can choose the wrong magnetic order, or give one to a crystal that really has none."], "caution": "Some of these results are doubtful; see the notes after them.", "structure": {"cell": {"a": 5.587, "b": 7.601, "c": 5.25}, "sites": [["Ho", "4c", 0.0707, 0.25, 0.4795], ["Fe", "4a", 0, 0, 0], ["O", "4c", 0.4574, 0.25, 0.6166], ["O", "8d", 0.1948, 0.5597, 0.6917]], "relaxed_in": "r²SCAN+U (U = 2.5 eV on Fe)", "starting_structure": "a measured one from the Crystallography Open Database"}, "values": {"electron_mass_mₑ": 3.8, "electron_masses_by_direction_mₑ": {"along a": 2.2, "along c": 5.2, "along b": 7.0}, "electron_density_of_states_mass_mₑ": 3.3, "effective_density_of_conduction_states_at_300_K_per_cm3": 1.5e+20, "conduction_bottom_at": "zone-boundary point k = (0, 0.5, 0.5)", "distance_to_the_next_conduction_band_of_its_spin_eV": 0.01, "hole_mass_mₑ": 3.0, "hole_masses_by_direction_mₑ": {"along a": 2.5, "along c": 2.8, "along b": 4.0}, "hole_density_of_states_mass_mₑ": 3.9, "effective_density_of_valence_states_at_300_K_per_cm3": 1.9e+20, "valence_top_at": "zone-boundary point k = (0, 0.5, 0.5)", "distance_to_the_next_valence_band_of_its_spin_eV": 0.0}, "ground_state": {"method": "r²SCAN+U", "program": "our DFT code", "energy_above_hull_meV_per_atom": 0, "magnetic_order_without_4f_moments": "antiferromagnetic"}, "notes_on_the_results": {"on_the_method": {"known_error": "We have no test on magnets or on bands as narrow as its electrons', whose masses depend strongly on the functional and the U, and whose real carriers often hop as small polarons."}}, "run_times": {"this_property": ["Our DFT code, r²SCAN+U single point with band energies, 6 runs (20 atoms, 180 k-points, spin-polarised): from 19 s (bands at 18 k-points) to 53 s (bands at 320 k-points) on 16 vCPUs (AMD EPYC), summing to 3.7 min.", "BoltzTraP2, band interpolation and Boltzmann transport (20 atoms, 20 bands, 606 irreducible k-points): 48 s on 4 vCPUs (AMD EPYC).", "Together these used 62 vCPU-minutes."]}}